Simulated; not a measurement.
{"formula": "MgSe2O5", "space_group": "Pbcn", "property": "surface energy and band edges", "of": {"face": "(0 0 1)", "termination": "Se, with O at 0.10 Å beneath it as cut"}, "method": {"name": "r²SCAN on a slab, with HSE06 for the band edges that are marked so", "program": "dft", "known_error": "In our tests on ten faces, ionisation energies were on average 0.4 eV off in HSE06 and 0.8 in r²SCAN, and up to 1.1 and 1.7 too low (MgO), and seven faces' affinities 0.3 and 0.4 eV off on average, and up to 0.9 and 1.2; the surface energy is untested."}, "notes": ["The cut breaks 5.6 Mg–O (2.10 Å) bonds per nm², for the two new faces together.", "The slab is bare and stoichiometric. A learned potential (PET-OMat) chose its cut and starting positions, from which r²SCAN relaxed it, with its middle held. A reconstruction may have been missed.", "The remaining notes are on the crystal's structure and ground state.", "The gap in r²SCAN is typically 20 to 30% too narrow, by our tests."], "values": {"surface_energy_J_per_m2": 0.31, "ionisation_energy_eV": 5.94, "electron_affinity_eV": 2.43, "ionisation_energy_hse06_eV": 6.45, "electron_affinity_hse06_eV": 2.05, "gap_at_face_eV": 3.51, "tensile_surface_stress_averaged_over_directions_N_per_m": 0.5, "outer_atoms_move_out_from_slab_middle_A": {"Se": -0.01}}, "structure": {"cell": {"a": 6.825, "b": 10.39, "c": 6.044}, "sites": [["Mg", "4c", 0, 0.0601, 0.25], ["Se", "8d", 0.1329, 0.3456, 0.0304], ["O", "4c", 0, 0.4315, 0.25], ["O", "8d", 0.1576, 0.0679, 0.5477], ["O", "8d", 0.1912, 0.2086, 0.1572]], "relaxed_in": "r²SCAN", "starting_structure": "a calculated one from the Materials Project", "slab": {"atoms": 96, "thickness_A": 18.1, "surface_cell": {"a": 6.82, "b": 10.39, "gamma": 90.0}}}, "ground_state": {"method": "r²SCAN", "program": "dft", "energy_above_hull_meV_per_atom": 0, "magnetic_order": "none"}, "run_times": {"this_property": ["The learned potential PET-OMat, first guess at the structure, which DFT may not use (32 atoms): 13 s on 4 vCPUs (Intel Xeon).", "The learned potential PET-OMat, screening and relaxations of candidate slabs, 3 runs (at most 128 atoms): from 4.0 min (1 face) to 14 min (12 faces) on 16 vCPUs (AMD EPYC), summing to 24 min.", "r²SCAN relaxation in a fixed cell (64 atoms, 6 k-points, cell with vacuum, 6 steps): 2.8 min on 4 vCPUs (Intel Xeon Platinum 8175M).", "r²SCAN relaxation in a fixed cell, 7 runs (cell with vacuum): from 19 s (32 atoms, 9 k-points, 6 steps) to 1.9 min (128 atoms, 6 k-points, 8 steps) on 16 vCPUs, summing to 6.6 min.", "r²SCAN single point, 7 runs: from 16 s (32 atoms, 24 k-points) to 77 s (64 atoms, 6 k-points, cell with vacuum) on 4 vCPUs, summing to 4.7 min.", "r²SCAN single point, 9 runs: from 15 s (64 atoms, 18 k-points) to 69 s (128 atoms, 6 k-points, cell with vacuum) on 16 vCPUs (Intel Xeon), summing to 5.2 min.", "r²SCAN single point with band energies, 4 runs (cell with vacuum): from 57 s (64 atoms, 12 k-points, bands at 20 k-points) to 4.8 min (128 atoms, 6 k-points, bands at 17 k-points) on 16 vCPUs (Intel Xeon), summing to 8.7 min.", "r²SCAN single point with band energies, 2 runs (32 atoms, 18 k-points, bands at 1 k-point): 17 s each on 4 vCPUs (Intel Xeon).", "HSE06 single point with band energies (32 atoms, 18 k-points, bands at 1 k-point): 50 s on 16 vCPUs (Intel Xeon).", "HSE06 single point, 4 runs (cell with vacuum): from 36 s (64 atoms, 2 k-points) to 1.8 min (64 atoms, 4 k-points) on 16 vCPUs, summing to 4.4 min.", "Together these used 14 vCPU-hours.", "These runs were for 4 cuts of its faces together."]}}